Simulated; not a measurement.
{"property": "capture of carriers at a defect's level", "host": "quartz-type GeO₂", "formula": "GeO2", "space_group": "P3_121", "defect": "a vacancy of Ge", "symbol": "v_Ge", "level": "(-3/-4)", "series": ["Capture at the levels of v_Ge in quartz-type GeO₂", "Capture at the (-3/-4) level of v_Ge in quartz-type GeO₂, alone and with a neighbouring defect", "Capture at the (-3/-4) level of defects on a site of Ge in quartz-type GeO₂", "Capture at the (-3/-4) level of a vacancy on a cation's site, in several hosts"], "method": "Every value is calculated by DFT, and not measured, in our plane-wave PAW DFT code. Each is under its method's name: the screened hybrid HSE06; DD-r²SCAN, which is r²SCAN with a share of 1/ε∞ = 0.339 of unscreened exact exchange; the middle-range hybrid HISS; or plain r²SCAN, whose gap is too narrow. The cell has 126 sites, on r²SCAN's lattice, with one mean-value k-point and smooth cutoffs centred on 510 eV (HSE06 and HISS) and 540 eV (DD-r²SCAN and r²SCAN). Each charge's start came from a search of many sites, shapes and spins in r²SCAN and HSE06, on an earlier build. HSE06 relaxed those starts. To find two states that a downhill path joins, one charge's structure is then given the other charge and relaxed. Each method relaxed both states at those spins, and followed each along the line through the minima, with closed shells kept unpolarised. Lower electronic states were searched for at both minima's structures, and not at the other points. The points take a looser SCF tolerance than the default, which moved a test's energy by under 0.2 meV. Where the carrier leaves its orbital on the defect, the difference of the two curves is extended as a straight line. Levels have Kumagai and Oba's correction (Phys. Rev. B 89, 195205), and count from that method's own band edges. The ions beyond the cell are added, as a second vibration that a point charge displaces, to the relaxation energies, Huang–Rhys factors, light, barriers and cross-sections. Cross-sections follow Alkauskas, Yan and Van de Walle (Phys. Rev. B 90, 075202), on each method's anharmonic curves. All take HSE06's electron–phonon coupling with the bands within 26 meV of the edge, uncorrected for the cell's charge, and a point charge's Sommerfeld factor at HSE06's harmonic mean mass. That analysis is by our own code. There is no spin–orbit coupling, dispersion term, vibrational entropy or narrowing of the gap by vibrations.", "lab_check": {"result": "This kind missed most of the marks that were set before it was compared with measurements. Only its levels passed. The figures are HSE06's, mostly for Si, Ge and GaN, and no gate oxide or silicon nitride was checked.", "levels": "Passed in HSE06 and DD-r²SCAN, and missed in the other two. 55 of 57 were found, and missed by 0.13 eV on average (10% of the gap), and by up to 0.67. DD-r²SCAN's missed by 0.13, HISS's by 0.18 and r²SCAN's by 0.28. Differences within a host missed by 0.14 eV, which is 90% of their mean size, though those over 0.2 eV had the right sign in 93% of pairs. The only three in oxides (Ga₂O₃ and ZnO) were all about 0.4 eV too shallow (34 to 71% of their depth). HSE06's gaps of GaN and AlN are 8% too narrow, and the other hybrids' 5 to 16% too wide. Oxides' gaps may be further off.", "relaxation_energies": "Missed. 20 were too large by 0.17 eV on average (53% of the measured mean), as an offset and not a factor, and the other hybrids' were larger still. In GaN about 0.07 eV of that comes from how the measured ones are defined. Changes within a host were good to 28%, and those over 0.1 eV had the right sign in 96% of pairs. Ten phonon energies were 37% too low, largely as they leave out the ions beyond the cell.", "light": "Missed. All 16 energies were too low, by 0.45 eV on average (17%; DD-r²SCAN's missed by 12% and HISS's by 11%) and by up to 1.3 in ZnO, though changes over 0.2 eV within a host all had the right sign. Ten widths in GaN were within 11% on average, but their order was unreliable.", "cross_sections": "Missed badly. 30 of 44 got a value. The 16 that release under three times their relaxation energy were off by a median factor of 10, and by up to 10⁵. The other 14 were off by a median factor of about 6,000, and by up to 10¹⁰ or more, nearly all too low, as were all 7 at attractive centres.", "barriers": "Missed. The cross-sections' own had a value for only 11, which missed by 0.02 eV on average, or as much as their size. Of the 16 classical barriers on the curves, 8 were under 0.1 eV, and the rest were 0.12 to 2.3 eV. So a high barrier or a small cross-section here doesn't show that the real capture is slow."}, "known_error": "A random sample, of 69 levels of 25 defects, was repeated in HSE06 in a cell about twice as large, at one k-point. In gaps over 2 eV the levels moved by 0.3% of the gap on average, the relaxation energies by 1.5% of their mean and the barriers by 5% of theirs. In narrower gaps those were 1.3%, 7% and 27%, the last mostly in a few cases. Cross-sections typically moved under twofold, but at worst by over 10⁵ (in Ge). By the later, fuller set of those repeats, about one in nine distances between the minima, and one in seven Huang–Rhys factors, moved by 10% or more. Searching 26 crossings in all coordinates changed their barriers by about 20% of their mean, and lowered 5 by over 0.1 eV. In a small cell, VASP's HSE06 repeated 172 sums of the two relaxation energies to 0.3% of their mean in the wider gaps, and to 0.5% in the narrower. In one more it ended in another electronic state, and was 55% higher. A barrier that rests on an extended curve is rough. Searching 61 defects again, with three times the random moves, found a lower state at 7 of their 183 stable charges (4%).", "definitions": "Q is the mass-weighted distance along the straight line from the higher charge's minimum (x = 0) to the lower's (x = 1). A charge's relaxation energy is its energy at the other's structure above its own minimum. Its phonon energy is from the cell's curvature along Q about that minimum, and its Huang–Rhys factor counts the phonons in its relaxation. A barrier on the curves is the least classical energy at which the two states meet, with the carrier at its band's edge. Tunnelling or a crossing off the line can make a real activation energy far lower, and a repulsive centre's field adds to it. Marcus's is (released − λ)²/4λ, for the mean relaxation energy λ, where the two are within twofold. A capture is inverted if it releases more than the final charge's relaxation energy. Light's energies are vertical ones, between the level and that band's edge. They're given where they lie in the gap and both charges keep the carrier on the defect, and don't show that it glows. A width is at half height, for a Gaussian. It takes one vibration along the line for all those in the cell, and so is narrower than they would give wherever soft and stiff ones both take part. A cross-section is for direct capture by many phonons alone, into one final structure, and is the coefficient over √(3kT/m), with the density-of-states mass. It leaves out capture through excited or hydrogen-like states, other vibrations, Auger capture and light, so a real one can be far larger. The carrier is taken to be in its band, though many oxides trap holes by themselves. A host's atom between the sites, with an empty site beside it, has sometimes just swung aside by about 1 Å, with its bonds whole. A small v is a vacancy.", "notes_with_values_in_HSE06_unless_they_name_another_method": ["Some of these results are doubtful; see the notes after them."], "band_gap_eV": {"HSE06": 5.58, "DD-r²SCAN": 7.82, "HISS": 6.91, "r²SCAN": 4.22}, "level_above_valence_band_eV": {"HSE06": 4.22, "DD-r²SCAN": 5.72, "HISS": 5.08, "r²SCAN": 3.23}, "distance_between_the_minima_u½Å": {"HSE06": 9.98, "DD-r²SCAN": 10.27, "HISS": 10.25, "r²SCAN": 9.74}, "longest_move_of_an_atom_Å": {"HSE06": 0.8, "DD-r²SCAN": 0.8, "HISS": 0.81, "r²SCAN": 0.76}, "part_of_each_relaxation_energy_from_ions_beyond_the_cell_eV": 0.29, "states": [{"charge": -3, "net_spin_μB": 1, "structure_in_HSE06": "One O lies between the sites, with 2 Ge at 1.73 to 1.89 Å. One O lies between the sites, with 2 Ge at 1.73 to 1.91 Å. A 2-fold site of O is empty, 1.23 Å from the O and 3.84 Å from the O. A 4-fold site of Ge is empty, 2.93 Å from the O and 2.91 Å from the O. A 2-fold site of O is empty, 3.88 Å from the O and 1.25 Å from the O. Those two atoms are 4.84 Å apart. Of the host's other atoms, these have drawn together: Ge–O from 3.42 to 1.98 Å.", "relaxation_is_a_rough_one_from_an_extended_curve_in": "HSE06 and r²SCAN", "relaxation_energy_eV": {"HSE06": 2.37, "DD-r²SCAN": 2.77, "HISS": 2.76, "r²SCAN": 1.52}, "phonon_energy_meV": {"HSE06": 16, "DD-r²SCAN": 16, "HISS": 16, "r²SCAN": 15}, "Huang_Rhys_factor": {"HSE06": 140.0, "DD-r²SCAN": 160.0, "HISS": 160.0, "r²SCAN": 83.0}}, {"charge": -4, "net_spin_μB": 0, "structure_in_HSE06": "One O lies between the sites, with 2 Ge at 1.74 to 1.87 Å. One O lies between the sites, with 2 Ge at 1.73 to 1.91 Å. A 2-fold site of O is empty, 1.30 Å from the O and 3.79 Å from the O. A 4-fold site of Ge is empty, 3.01 Å from the O and 2.87 Å from the O. A 2-fold site of O is empty, 3.91 Å from the O and 1.21 Å from the O. Those two atoms are 4.81 Å apart. Of the host's other atoms, these have drawn together: Ge–O from 3.42 to 1.99 Å and Ge–O from 3.42 to 1.97 Å.", "relaxation_energy_eV": {"HSE06": 1.48, "DD-r²SCAN": 1.53, "HISS": 1.55, "r²SCAN": 1.39}, "phonon_energy_meV": {"HSE06": 27, "DD-r²SCAN": 28, "HISS": 28, "r²SCAN": 26}, "Huang_Rhys_factor": {"HSE06": 47.0, "DD-r²SCAN": 48.0, "HISS": 49.0, "r²SCAN": 46.0}}], "electron_capture": {"reaction": "v_Ge(-3) + e⁻ → v_Ge(-4)", "centre": "repulsive", "energy_released_eV": {"HSE06": 1.36, "DD-r²SCAN": 2.1, "HISS": 1.83, "r²SCAN": 0.99}, "barrier_on_the_curves_eV": {"HSE06": 0.01, "HISS": 0.03, "r²SCAN": 0.06}, "Marcus's_barrier_eV": {"HSE06": 0.04, "DD-r²SCAN": 0.0, "HISS": 0.01, "r²SCAN": 0.04}, "emitted_light_eV": {"DD-r²SCAN": 0.58, "HISS": 0.29}, "its_width_at_0_K_eV": {"DD-r²SCAN": 0.42}, "absorbed_light_that_frees_the_carrier_eV": {"DD-r²SCAN": 4.87, "HISS": 4.59}, "no_cross_section": "No usable electron–phonon coupling was obtained."}, "hole_capture": {"reaction": "v_Ge(-4) + h⁺ → v_Ge(-3)", "centre": "attractive", "energy_released_eV": {"HSE06": 4.22, "DD-r²SCAN": 5.72, "HISS": 5.08, "r²SCAN": 3.23}, "barrier_rests_on_an_extended_curve_in": "HSE06, HISS and r²SCAN", "barrier_on_the_curves_eV": {"DD-r²SCAN": "not found, as too few points count"}, "Marcus's_barrier_eV": {"HSE06": 0.69, "DD-r²SCAN": 1.48, "HISS": 0.99, "r²SCAN": 0.54}, "emitted_light_eV": {"DD-r²SCAN": 2.95, "HISS": 2.32}, "its_width_at_0_K_eV": {"DD-r²SCAN": 0.51, "HISS": 0.5}, "absorbed_light_that_frees_the_carrier_eV": {"DD-r²SCAN": 7.25, "HISS": 6.63}, "doubts_on_the_cross_section": "An attractive centre often captures much faster through its hydrogen-like states.", "direct_multiphonon_cross_section_at_300_K_cm²": {"HSE06": 5.3e-20, "HISS": 8e-23, "r²SCAN": 2.5e-20}, "its_range_among_the_hybrids_in_decades": 2.8, "in_HSE06": {"coupling_eV_per_u½Å": 0.023, "coupling_taken_at": "v_Ge(-3)", "Sommerfeld_factor_at_300_K": 230.0, "coefficient_at_300_K_cm³_per_s": 1.9e-13, "cross_section_cm²": {"150 K": 1.5e-20, "450 K": 2.9e-19}, "its_activation_energy_near_300_K_eV": 0.08}}, "agreement_between_methods": {"the_level_lies": {"in the gap's upper half": "HSE06, DD-r²SCAN, HISS and r²SCAN"}, "the_lower_barrier_on_the_curves_is": {"the electron's": "HSE06, HISS and r²SCAN"}, "the_electron's_capture_is": {"not inverted": "HSE06 and r²SCAN", "inverted": "DD-r²SCAN and HISS"}, "the_hole's_capture_is": {"inverted": "HSE06, DD-r²SCAN, HISS and r²SCAN"}, "range_of_λ_among_the_hybrids_as_percent_of_its_mean": 11}, "atoms_in_HSE06": {"orbital_that_takes_the_carrier": "By Löwdin's projections at x = 0.43 and one k-point, which can make like atoms differ, it has 88% on O3 (mostly p), and 1% on the half of the atoms that is furthest from the defect.", "bonds_and_near_distances_that_change_most_Å_from_-3_to_-4": ["Ge6–O3 3.365 → 1.988", "O3–O2 3.708 → 4.445", "O3–O4 3.338 → 3.872", "O3–O1 3.897 → 4.125", "Ge6–O10 1.744 → 1.950", "Ge5–O3 1.771 → 1.711", "Ge5–O7 1.726 → 1.780", "Ge8–O11 1.733 → 1.770", "O8–Ge7 1.750 → 1.715"], "shortest_distances_between_a_vacancy's_neighbours_Å": ["O–O 3.34 → 3.87 (2.88 in the perfect crystal)", "O–O 3.90 → 4.12 (2.79 in the perfect crystal)", "O–O 4.08 → 4.02 (2.79 in the perfect crystal)", "O–O 3.71 → 4.45 (2.92 in the perfect crystal)", "O–O 4.55 → 4.58 (2.92 in the perfect crystal)", "O–O 4.84 → 4.81 (2.81 in the perfect crystal)"], "columns": "atom | place at x = 0, in Å from the defect's middle | move to x = 1, in Å | moments at x = 0 and 1, in μB | Bader charges likewise", "nearest_atoms": ["O1 | 2.35 -0.70 -0.47 | 0.07 0.08 0.02 | 0.00 0.00 | -1.27 -1.28", "Ge1 | 2.40 -1.46 -2.03 | 0.00 0.02 0.04 | 0.00 0.00 | 2.51 2.51", "Ge2 | -2.38 1.29 1.94 | 0.08 0.01 0.02 | 0.00 0.00 | 2.51 2.51", "O3 | -1.34 -1.58 -1.35 | 0.20 -0.54 -0.55 | 0.91 0.00 | -0.64 -1.28", "Ge3 | 4.20 -0.92 -0.14 | 0.04 0.01 0.02 | 0.00 0.00 | 2.57 2.57", "Ge4 | -2.91 3.21 0.15 | 0.04 -0.02 0.00 | 0.00 0.00 | 2.57 2.57", "O4 | -1.26 -2.03 1.95 | 0.04 0.04 0.01 | 0.01 0.00 | -1.28 -1.28", "O5 | 4.08 -1.85 -1.76 | 0.00 0.00 0.01 | 0.00 0.00 | -1.31 -1.31", "O6 | -1.52 3.99 -0.70 | 0.02 -0.03 -0.03 | 0.00 0.00 | -1.27 -1.28", "Ge5 | -3.03 -1.36 -1.86 | 0.27 -0.22 -0.16 | 0.04 0.00 | 2.56 2.55", "O7 | -3.93 -0.76 -0.52 | 0.26 -0.19 -0.10 | 0.01 0.00 | -1.29 -1.29", "Ge6 | 0.41 -3.24 -3.70 | -0.42 0.28 0.40 | 0.00 0.00 | 2.58 2.61", "O8 | -0.58 -1.90 -4.20 | -0.19 0.08 -0.19 | 0.01 0.00 | -1.30 -1.32", "O9 | -3.62 -0.82 4.82 | 0.00 0.01 0.00 | 0.00 0.00 | -1.30 -1.31", "Ge7 | -0.49 -0.89 -5.62 | -0.01 0.07 -0.14 | 0.00 0.00 | 2.59 2.59", "O10 | 1.35 -3.68 -5.10 | -0.23 0.13 0.32 | 0.00 0.00 | -1.31 -1.31", "Ge8 | 1.95 -5.21 -5.66 | -0.15 0.24 0.23 | 0.00 0.00 | 2.59 2.57", "O11 | 3.59 -4.97 -6.16 | -0.14 0.18 0.10 | 0.00 0.00 | -1.30 -1.31"]}, "curves_in_HSE06": {"columns": "x | Q in u½Å | the cell's energy in eV above its own minimum, of v_Ge(-3) | of v_Ge(-4). Brackets mark a point that the curve leaves out, as one charge's electrons are changing their state there or before it, and a dash one that wasn't obtained.", "points": ["-0.84 | -8.38 | 2.609 | 5.092", "-0.63 | -6.30 | 1.415 | 3.644", "-0.43 | -4.28 | 0.621 | 2.564", "-0.23 | -2.26 | 0.163 | 1.779", "0.00 | 0.00 | 0.000 | 1.189", "0.14 | 1.43 | 0.057 | 0.934", "0.29 | 2.85 | 0.216 | 0.741", "0.43 | 4.28 | 0.461 | 0.579", "0.57 | 5.70 | 0.779 | 0.423", "0.71 | 7.13 | 1.161 | 0.257", "0.86 | 8.56 | (1.561) | 0.091", "1.00 | 9.98 | (1.732) | 0.000", "1.20 | 11.94 | (2.149) | 0.451", "1.22 | 12.17 | – | 0.608", "1.30 | 12.97 | – | 1.460", "1.36 | 13.62 | – | 2.693"]}, "host_crystal": {"primitive_cell_Å": ["4.9873 0.0000 0.0000", "-2.4936 4.3191 0.0000", "0.0000 0.0000 5.6746"], "supercell_matrix": [[0, 1, -2], [2, -1, 0], [-3, -2, 0]], "nearest_image_Å": 12.4, "means_over_directions_in_r²SCAN": {"optical_permittivity": 2.95, "static_permittivity": 5.92, "mean_longitudinal_optical_phonon_meV": 88}, "masses_of_one_band_and_valley_in_HSE06": {"electron": {"density_of_states": 0.41, "harmonic_mean": 0.41}, "hole": {"density_of_states": 10.0, "harmonic_mean": 4.3}}}, "notes_on_the_results": {"notes_with_values_in_HSE06_unless_they_name_another_method": ["v_Ge(-3) is never the lowest charge (a negative U), by at least 0.39 eV: -2 and -4 are equal at 4.62 eV from the valence band's edge.", "When the lowest v_Ge(-4) was given a hole, it relaxed to a state 0.11 eV above the lowest v_Ge(-3).", "In HSE06, DD-r²SCAN, HISS and r²SCAN the charge correction of v_Ge(-3) is large or fits poorly, so the level is less sure.", "In HSE06, DD-r²SCAN, HISS and r²SCAN the charge correction of v_Ge(-4) is large or fits poorly, so the level is less sure.", "In HSE06 the carrier changes its orbital on the defect between the minima. The curves keep to one orbital, so barriers beyond that change are less sure.", "In HSE06, DD-r²SCAN, HISS and r²SCAN an atom moves by over 0.6 Å, so one straight vibration describes the change only roughly."]}, "run_times": ["HSE06 relaxation and search for lower electronic states in our DFT code, 4 runs (125 atoms): 16 to 53 s each on one H100.", "HSE06 in our DFT code: both charges' relaxations, the points of both curves, and the searches for lower electronic states (125 atoms): 207 s on one H100.", "HSE06 relaxation of the perfect supercell, and band edges in the primitive cell, in our DFT code (126 atoms): 12 s on one H100.", "HSE06 electron–phonon couplings with the band edges in our DFT code (125 atoms): 131 s on one H100.", "DD-r²SCAN in our DFT code: both charges' relaxations, the points of both curves, and the searches for lower electronic states (125 atoms): 351 s on one H100.", "DD-r²SCAN relaxation of the perfect supercell, and band edges in the primitive cell, in our DFT code (126 atoms): 15 s on one H100.", "HISS in our DFT code: both charges' relaxations, the points of both curves, and the searches for lower electronic states (125 atoms): 497 s on one H100.", "HISS relaxation of the perfect supercell, and band edges in the primitive cell, in our DFT code (126 atoms): 29 s on one H100.", "r²SCAN in our DFT code: both charges' relaxations, the points of both curves, and the searches for lower electronic states (125 atoms): 975 s on 32 vCPUs (AMD EPYC 9755).", "r²SCAN relaxation of the perfect supercell, and band edges in the primitive cell, in our DFT code (126 atoms): 13 s on 32 vCPUs (AMD EPYC)."]}